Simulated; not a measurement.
{"formula": "K2S3O6", "space_group": "Pnma", "property": "elastic stiffness", "method": {"name": "r²SCAN, from the stresses under strains of about 1% with the atoms relaxed, at 0 K", "program": "dft", "known_error": "In our tests of r²SCAN on semiconductors and insulators without moments, the bulk modulus was typically 6% from the measured one (167 crystals), and the shear modulus 4%, mostly too high (57)."}, "notes": ["The constants are the independent ones, in Voigt's notation, with x along a and y in the plane of a and b.", "The first three moduli are a polycrystal's, as Hill's means of Reuss's and Voigt's bounds, and they give the sound speeds and the Debye temperature. The hydrostatic bulk modulus is a single crystal's, in the limit of zero pressure. The minimum conductivity is Cahill's estimate of what vibrations alone would carry in the same solid fully disordered, at high temperature, and isn't the crystal's.", "An elastically stable crystal can still have unstable vibrations.", "The remaining notes are on the crystal's structure and ground state.", "The gap in r²SCAN is typically 20 to 30% too narrow, by our tests."], "values": {"bulk_modulus_GPa": 18.8, "shear_modulus_GPa": 8.7, "young_modulus_GPa": 22.6, "poisson_ratio": 0.3, "elastically_stable": true, "elastic_constants_GPa": {"C11": 46.8, "C12": 12.6, "C13": 12.3, "C22": 34.1, "C23": 12.1, "C33": 21.9, "C44": 8.0, "C55": 7.8, "C66": 7.6}, "density_g_per_cm3": 2.34, "hydrostatic_bulk_modulus_GPa": 17.9, "bulk_modulus_bounds_GPa": [17.9, 19.6], "shear_modulus_bounds_GPa": [8.3, 9.1], "universal_anisotropy_index": 0.54, "bulk_over_shear_modulus": 2.16, "young_moduli_along_x_y_z_GPa": [38.7, 26.6, 16.2], "linear_compressibilities_along_x_y_z_per_TPa": [8.89, 14.4, 32.7], "longitudinal_sound_speed_km_per_s": 3.61, "transverse_sound_speed_km_per_s": 1.93, "mean_sound_speed_km_per_s": 2.16, "debye_temperature_K": 247, "minimum_lattice_thermal_conductivity_W_per_m_K": 0.62}, "measured": ["Measured: density 2.32 g/cm³ (K5_1 type).", "Measured: density 2.304 g/cm³ (orthorhombic)."], "structure": {"cell": {"a": 9.818, "b": 5.726, "c": 13.676}, "sites": [["K", "4c", 0.1316, 0.25, 0.0907], ["K", "4c", 0.1769, 0.25, 0.7608], ["S", "4c", 0.031, 0.25, 0.3219], ["S", "4c", 0.0926, 0.25, 0.4703], ["S", "4c", 0.305, 0.25, 0.4699], ["O", "4c", 0.3255, 0.25, 0.576], ["O", "4c", 0.3836, 0.25, 0.1648], ["O", "8d", 0.0826, 0.0376, 0.2764], ["O", "8d", 0.1448, 0.5381, 0.9228]], "relaxed_in": "r²SCAN", "starting_structure": "a calculated one from the Materials Project"}, "ground_state": {"method": "r²SCAN", "program": "dft", "energy_above_hull_meV_per_atom": 41, "magnetic_order": "none"}, "run_times": {"this_property": ["r²SCAN relaxation in a fixed cell for the elastic constants, 7 runs (44 atoms, 45 k-points): from 51 s (7 steps) to 2.1 min (8 steps) on 16 vCPUs, summing to 11 min."]}}